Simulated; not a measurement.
{"step": "MoI4* → MoI3* + I*", "covered_by": "N(CH3)2*, 5 in the cell, or 3.7 a nm²", "face": "Mo₃Si(110)", "about": "Part of a network of reactions for the thermal atomic layer deposition of Mo3Si on itself. The slab was cut from the crystal at rev-vdW-DF2's lattice (a = 4.891 Å), and is 6.7 Å thick, with its lowest 44% of atoms held and Si outermost. In rev-vdW-DF2 it had the lowest surface energy of 15 endings of 5 low-index faces that aren't polar, each in its smallest cell, at chemical potentials midway between those of the film's equilibria with its two neighbouring solids. In rev-vdW-DF2's tests of this slab with Cl, CO and an adatom, a finer k-mesh than the energies' moved an energy of adsorption by up to 0.008 eV (0.5%), a wider cell (where the site was the same) by 0.005 eV (0.3%), and more held layers by 0.05 eV (3.1%), where the percentages are of those energies' mean size.", "method": "Plane-wave PAW DFT in our DFT code. rev-vdW-DF2 made the structures and vibrations, from starts that learned potentials proposed, and r²SCAN+rVV10, optB88-vdW and RPBE are single points on those structures. optB88-vdW is close kin to rev-vdW-DF2, so their agreement shows little. RPBE has no dispersion, so it binds large fragments too weakly, to the slab and to each other. A star marks what is adsorbed. Energies are electronic, with no zero-point energy unless they say so. PET-MAD ran with D3 dispersion. The slab is Mo48Si24, with its lowest 32 atoms held, in a cell of 1.35 nm² by 25 Å, with a dipole correction. Its k-mesh is 2×2 shifted for structures and 3×3 shifted for energies, which are extrapolated from a Gaussian smearing of 0.2 eV. Each energy had a search for lower electronic states. rev-vdW-DF2's also tested for a magnet, and the other methods have spin only where it found one. In a bond or a structure the slab's atoms are marked (s) and the layer's (l), and z is from the slab's highest atom under the layer alone. Atoms count as bonded within 1.22 times the sum of their covalent radii plus 0.1 Å, and hollows of different stacking aren't told apart. Wavenumbers are with the slab held still, so by the reduced mass the stretch of a bond to one of its atoms is too low, by up to about half where that atom is much the lighter. The layer is held still too, so the stretch of a heavy atom's bond to one of its light atoms can be several times too low. The layer's copies are spectators, and whatever the equation names is added to them. Every structure has that same count, which stay whole on the slab but are arranged anew, and its energy is taken against the layer alone, as its own search arranged it, which needn't be the lowest way. What is added can squeeze the spectators into the rest of a small cell, which can cost more than on a wide face at this coverage. Only a metal atom that is added, bare or in a complex, may bond to spectators, and not if one of its ligands is their like. Any other bond to one counts as another species, and so as another step. Whether such a layer would form, or last at a process's temperature, isn't tested here. Each reactant and product is at its lowest found, in a cell of its own with the whole layer. But MoI4* was sought by landing the free molecule, so a lower form may lie behind a barrier. A path may pass through such a form, and the values still count from the given one.", "the_layer_alone_in_rev-vdW-DF2": {"copies_by_their_bonds": {"N to 1 Mo and 1 Si": 3, "N to 1 Si": 2}}, "search": "The learned potential PET-MAD began 18 scans and 40 guesses with the bonds half made, tried tops in 80 further arrangements of the spectators, and refined the lowest. DFT tried 2 of its lowest paths, and a lower one may exist. Moves between sites, of the spectators too, are taken to be faster than the step.", "known_errors": ["Against 15 barriers of small molecules on Ru, Rh, Ir and NiAl, derived from measurements (three are those of functionals that match molecular beams, one of them RPBE), the mean absolute error was 0.41 eV (46% of the mean size) in rev-vdW-DF2, 0.50 (55%) in r²SCAN+rVV10, 0.35 (39%) in optB88-vdW and 0.16 (18%) in RPBE. On average rev-vdW-DF2 put the 7 from the gas 0.56 eV (77%) too low, the 5 splittings on the surface 0.29 eV (31%) too low and the 3 recombinations 0.28 eV (22%) too high. In rev-vdW-DF2, 29 differences between them of over 0.2 eV (0.87 on average) were 58% off, and 86% had the right sign. So rev-vdW-DF2 missed our pass mark (0.2 eV and 25%, with differences under 50% off and 85% right in sign). RPBE met it. Trends between faces are barely tested. No measured case had a halogen, a precursor or a large ligand, or was on Mo or a silicide.", "In all 26 whole reactions that were checked against tabulated enthalpies (of metal halides, carbonyls and RuO₄), all four methods put the way from the gaseous precursor to the film too far uphill, by a mean 1.6 to 1.9 eV a molecule (47% to 57% of the mean size). Their spread doesn't show this error, and how it's shared among the steps is unknown.", "That check is of clean faces. Among spectators only two values were checked, water's binding among O on Ru and CO's barrier to burning among O on Rh (with 0.44 of a layer, against the measured 0.5), and the mean absolute error was 0.18 eV (20% of the mean size) in rev-vdW-DF2, 0.33 (37%) in r²SCAN+rVV10, 0.18 (21%) in optB88-vdW and 0.27 (30%) in RPBE. These are too few for a pass.", "A lower arrangement may exist. A fragment that is no step's reactant has seldom had such a start.", "Of 161 random states and tops on covered faces, a search twice as long from another seed found one lower by over 0.1 eV for 29 (18%), by 1.12 eV at most, and only a higher one for 25. It found one for 1 of the 2 that had none.", "In 14 random cases with no spin in the narrower cells, VASP's r²SCAN+rVV10 gave the saddles' heights over their two ends within 0.008 eV of this program's on average (1.0% of their mean size), and 0.04 eV at worst."], "outcome": "The top is a saddle that was converged on DFT's forces, with a negative curvature along its mode. DFT relaxations from its two sides gave the structures before and after it. Those could stop at 0.05 eV/Å, so either may be a shelf and no true minimum.", "top_above_the_reactants_eV": {"covered": {"r²SCAN+rVV10": 1.23, "optB88-vdW": 1.02, "RPBE": 1.29}, "clean": {"rev-vdW-DF2": 0.27, "r²SCAN+rVV10": 0.3, "optB88-vdW": 0.27, "RPBE": 0.33}}, "top_above_the_free_molecule_eV": {"covered": {"r²SCAN+rVV10": -0.55, "optB88-vdW": -0.57, "RPBE": 2.95, "signs": "differ, but only by RPBE's"}, "clean": {"rev-vdW-DF2": -3.78, "r²SCAN+rVV10": -3.51, "optB88-vdW": -3.67, "RPBE": -1.71}}, "rise_of_the_top_from_the_clean_face_eV": {"rev-vdW-DF2": 3.16, "r²SCAN+rVV10": 2.96, "optB88-vdW": 3.11, "RPBE": 4.66, "range": "1.70 eV, 49% of their mean size (0.20 eV without RPBE)", "signs": "agree"}, "rates": {"about": "By transition-state theory, at kT/h over the highest in free energy of the top and the two sides, with no tunnelling, diffusion or count of equivalent paths. Where two fragments meet, a constant is per site, and is to be multiplied by both coverages. The adsorbate's atoms vibrate harmonically on a rigid slab, with imaginary modes and those under 50 cm⁻¹ raised to that, which understates the entropy of what is loosely bound. They leave out the layer's own vibrations and the entropy of its arrangements. The products apart have no energy here, so no rise to them is counted.", "°C": [200, 300, 400], "forward": {"rev-vdW-DF2_zero_point_change_to_the_top_eV": -0.01, "rev-vdW-DF2_prefactor_over_the_top_at_300_°C_per_s": "3.0e+12", "log10_rate_constant_per_s": {"rev-vdW-DF2": [0.4, 2.5, 4.0], "r²SCAN+rVV10": [-0.5, 1.8, 3.4], "optB88-vdW": [1.7, 3.6, 4.9], "RPBE": [-1.2, 1.2, 2.9], "range": [2.9, 2.4, 2.0], "range_without_RPBE": [2.2, 1.8, 1.5]}}, "from_the_gas": {"about": "Of an ideal gas that is trapped at every collision, and then either leaves or takes this step, on 15 sites a nm². It assumes a free way to where the path begins, which may be a ready hole in the layer, so the real chance may be orders of magnitude lower.", "collisions_per_site_and_s_at_10_Pa": [3300.0, 3000.0, 2800.0], "log10_chance_per_collision_if_the_way_in_is_free": {"rev-vdW-DF2": [-0.8, -1.7, -2.4], "r²SCAN+rVV10": [-1.6, -2.4, -2.9], "optB88-vdW": [-1.4, -2.2, -2.8], "RPBE": [-38.8, -33.1, -29.1], "range": [38.0, 31.4, 26.7], "range_without_RPBE": [0.8, 0.7, 0.5]}}}, "in_rev-vdW-DF2": {"apart": {"MoI4*": "Mo to 2 Mo and 2 Si; I to 1 Mo and 1 Si (×2)", "I*": "I to 1 Mo"}, "along_the_path": {"before": {"eV_against_the_top_on_the_structures_mesh": -0.66, "parting_Mo1–I5_Å": 2.77, "bonded": "Mo to 2 Mo and 2 Si; I to 1 Mo and 1 Si (×2)"}, "top": {"eV_against_the_top_on_the_structures_mesh": 0.0, "parting_Mo1–I5_Å": 3.8, "bonded": "Mo to 2 Mo and 2 Si; I to 1 Mo and 1 Si; I to 1 Si"}, "after": {"eV_against_the_top_on_the_structures_mesh": -0.01, "parting_Mo1–I5_Å": 4.05, "bonded": "Mo to 2 Mo and 2 Si; I to 1 Mo and 1 Si; I to 1 Si"}}, "at_the_top": {"bonds_to_the_slab_Å": {"Mo1–Mo(s)": [2.62, 2.77], "Mo1–Si(s)": [2.62, 2.64], "I3–Mo(s)": [2.82], "I3–Si(s)": [3.07], "I5–Si(s)": [2.74]}, "own_bonds_Å": {"Mo1–I2": 2.8, "Mo1–I3": 2.73, "Mo1–I4": 2.82}, "bader_charge_e": -0.88, "bader_charges_e": {"Mo1": 0.65, "I2": -0.43, "I3": -0.27, "I4": -0.43, "I5": -0.4}, "work_function_eV": {"the_layer_alone": 3.42, "with_it": 4.73}, "wavenumbers_cm-1": "17i 45 52 63 68 72 72 86 92 95 115 116 158 192 200", "to_the_nearest_spectators_Å": ["I3–H(l) 2.53", "I4–H(l) 2.81", "I5–H(l) 2.88"], "structure_Å": "Mo1 0.00 0.00 1.51; I2 0.57 -1.82 3.57; I3 -2.61 -0.69 1.96; I4 -0.41 1.64 3.76; I5 2.92 2.32 2.20; Mo(s) -1.72 -0.10 -0.65; Mo(s) 1.39 0.08 -0.70; Si(s) -0.09 -2.04 -0.16; Si(s) -0.22 2.05 -0.10; Si(s) -4.25 0.72 -0.22; Si(s) 3.78 3.52 -0.11; H(l) -3.03 -2.90 3.13; H(l) -0.83 3.84 2.07; H(l) 5.49 1.06 1.89"}}, "notes": ["In RPBE the reactant lies above the free molecule at this structure, so barriers and rates from that state mean little there."], "doubts": ["The barrier to getting through the layer from the gas has no estimate here, and may be what limits this step.", "Some of these results are doubtful; see the notes after them."], "notes_on_the_results": {"doubts": ["On PET-MAD 28 of 64 starts of MoI4* on the clean face broke up, so it may split as it lands. Its state is only the lowest that stayed whole."]}, "run_times": ["a search for a fragment's layers with the learned potential PET-MAD (162 atoms): 3,865 s on 16 vCPUs (AMD EPYC).", "anneals by molecular dynamics, and relaxations with a learned potential, and not DFT (117 atoms): 123 s on one shared H100.", "relaxations with a learned potential, and not DFT (117 atoms): 2 s on one shared H100.", "rev-vdW-DF2 relaxation of a slab in our DFT code, 5 runs (117 atoms): 153 to 1,184 s each on 16 vCPUs (AMD EPYC, Intel Xeon).", "rev-vdW-DF2 single point on a slab in our DFT code, with a search for lower electronic states, 3 runs (117 to 122 atoms): 30 to 382 s each on 16 vCPUs (AMD EPYC).", "a search for a fragment's poses with the learned potential PET-MAD (77 atoms): 447 s on 16 vCPUs (AMD EPYC).", "a search for a step's saddles with the learned potential PET-MAD, 2 runs (77 to 122 atoms): 1,659 to 2,903 s each on 16 vCPUs (AMD EPYC).", "a search for a fragment's poses among spectators with the learned potential PET-MAD (122 atoms): 1,259 s on 16 vCPUs (AMD EPYC).", "rev-vdW-DF2 search for a saddle and its ends in our DFT code, with the learned potential PET-MAD choosing the steps (122 atoms): 3,419 s on 16 vCPUs (AMD EPYC).", "r²SCAN+rVV10 single point on a slab in our DFT code, with a search for lower electronic states, 2 runs (117 to 122 atoms): 150 to 160 s each on 16 vCPUs (AMD EPYC).", "optB88-vdW single point on a slab in our DFT code, with a search for lower electronic states, 2 runs (117 to 122 atoms): 75 to 108 s each on 16 vCPUs (AMD EPYC, Intel Xeon).", "RPBE single point on a slab in our DFT code, with a search for lower electronic states, 2 runs (117 to 122 atoms): 51 to 63 s each on 16 vCPUs (AMD EPYC).", "rev-vdW-DF2 force constants of an adsorbate by finite differences in our DFT code (122 atoms): 375 s on 16 vCPUs (AMD EPYC)."]}